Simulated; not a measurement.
{"formula": "KMnUS3", "space_group": "Cmcm", "property": "band gap", "method": {"name": "HSE06, without phonons or spin–orbit coupling", "program": "dft", "known_error": "In our tests HSE06 and r²SCAN disagreed on which magnets are half-metals, as on Co₂MnSi and Co₂FeSi, and we have no test of one spin's gap against measurement."}, "notes": ["HSE06 exaggerates a metal's splitting of the spins, and can make a half-metal of one that really has no such gap, or no moments.", "The calculation keeps the crystal's symmetry, so it could miss a gap that needs orbitals or charges to order, or atoms to pair.", "The remaining notes are on the crystal's structure and ground state.", "A partly filled 5f shell has several states in r²SCAN, and a calculation can end in one that is up to 0.1 eV per atom above the lowest, with another gap and another ranking of the magnetic orders.", "The ground state's moments on uranium are the spins alone, without the orbital moments that spin–orbit coupling brings. The real moments on uranium, and their order, may be quite different, or they may vanish.", "r²SCAN puts the filled 5f levels of uranium too high and the empty ones too low, which can close a gap, and then makes its magnetic order unreliable.", "Without a U, r²SCAN can turn an insulating sulfide or selenide with moments into a metal, as r²SCAN did GaV₄S₈ in our tests, though most such metals had no gap in HSE06 either.", "r²SCAN can give a metal moments that are too large, or that the real one lacks, and can choose the wrong order."], "caution": "The crystal's structure or ground state is in some doubt; see the notes after the results.", "structure": {"cell": {"a": 4.032, "b": 14.132, "c": 10.712}, "sites": [["K", "4c", 0, 0.2601, 0.25], ["Mn", "4c", 0, 0.5372, 0.25], ["U", "4a", 0, 0, 0], ["S", "4c", 0, 0.9407, 0.25], ["S", "8f", 0, 0.3734, 0.5654]], "relaxed_in": "r²SCAN", "starting_structure": "a calculated one from the Alexandria database"}, "values": {"band_gap_eV": 0.0, "gap_of_one_spin_eV": 3.54}, "ground_state": {"method": "r²SCAN", "program": "dft", "energy_above_hull_meV_per_atom": 13, "band_gap_eV": 0.0, "band_gap_with_spin_orbit_eV": 0.0, "magnetic_order": "ferrimagnetic", "kind_of_order_is_decided_in_this_method": false}, "notes_on_the_results": {"notes": ["It is a half-metal in HSE06: the majority spin has a gap of 3.54 eV, with the Fermi level about 2.2 eV above the gap's lower edge.", "In r²SCAN it is a half-metal too.", "The remaining notes are on the crystal's structure and ground state.", "The magnetic order is undecided, since the lowest states are too close to rank with confidence."]}, "run_times": {"this_property": ["HSE06 single point with band energies (12 atoms, 81 k-points, bands at 8 k-points, spin-polarised): 13 min on 16 vCPUs (Intel Xeon).", "HSE06 single point with band energies, 3 runs (12 atoms, 81 k-points, bands at 8 k-points, spin-polarised): 6.4 to 9.4 min each on 32 vCPUs, summing to 24 min.", "PBEsol+U single point, 3 runs (12 atoms, 10 k-points, spin-polarised): 8 to 54 s each on 4 vCPUs, summing to 71 s.", "PBEsol+U search for the lowest filling of the orbitals (12 atoms, 10 k-points, spin-polarised, light settings): 48 s on 4 vCPUs (AMD EPYC).", "Together these used 17 vCPU-hours."]}}